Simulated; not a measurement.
{"material": "monolayer MoTe₂ on Pt(100)", "family": "contacts to monolayer semiconductors", "design": {"channel": "MoTe2", "contact": "Pt", "face": "(100)"}, "system": "monolayer MoTe₂ on Pt(100)", "channel": "MoTe₂", "contact": "Pt", "contact_structure": "fcc", "contact_face": "(100)", "method": "One unstrained sheet on a slab of the contact, relaxed in r²SCAN+rVV10 by our DFT code, with 0.1 eV of Gaussian smearing, from a structure that the learned potential PET-MAD had chosen and relaxed. The free sheet's HSE06 band edges, with spin–orbit shifts from r²SCAN in VASP, are placed by the electrostatic potential at the sheet's innermost atoms. The values are the cells' weighted mean.", "check_against_measurements": {"summary": "Against published spectra of 18 monolayers on clean conductors (such as those of Bruix et al.), hole barriers were 0.20 eV off (root mean square, and 0.64 at worst), and the change from one channel to another 0.13 eV off, while three monolayer transistors' electron barriers (Xing et al. and Liu et al.) were 0.16 to 0.63 eV under the calculated ones. The change from one contact to another is much less sure: in those spectra it was 0.23 eV off, no better than predicting no change (0.20), and in devices, mostly of thicker flakes that were calculated as one sheet, it was 0.34 eV off against 0.42, a gain that rests on one laboratory's series, with only 5 of 14 large calculated changes measured at half their size or more. One more measured contact gave no result, as its relaxation didn't settle. A later comparison, with one spectrum each of MoSSe, WSSe, PtTe₂, phosphorene, arsenene and PbI₂ (such as that of Sakano et al.), was worse: their hole barriers were 0.38 eV off (0.73 for phosphorene), and a change of channel 0.41 eV, against 0.73 for predicting none. Beyond those, only the dichalcogenides of Mo and W, PtSe₂, InSe and GaSe were compared. The other properties, the metallic compounds and most of the other contacts weren't.", "properties": {"electron barrier": {"bar": "missed, with an error of 0.23 eV in a change of contact in spectra, against 0.20 for predicting no change, though it met the bar in devices and, over all the spectra, for a change of channel", "least_change_taken_as_resolved": "0.45 eV"}, "hole barrier": {"bar": "missed, with an error of 0.23 eV in a change of contact in spectra, against 0.20 for predicting no change, though it met the bar in devices and, over all the spectra, for a change of channel", "least_change_taken_as_resolved": "0.45 eV"}}, "failed": {"a barrier's change between two contacts, against spectra": "an error in a change of 0.23 eV, against a bar of 0.40 and 0.20 for predicting no change, though it beat that against devices"}}, "limits": "This is an ideal, clean and static contact to an undoped sheet, unlike a metal that is evaporated straight onto one. The free sheet's edges are moved rigidly, which leaves out the contact's screening of the gap and the mixing of their states. Barriers read from transistors can be far lower. Only pure Fe, Co and Ni have spin, and no charge density wave is looked for. The sheet can shift one thin slab's work function by up to about 0.3 eV.", "caution": "Some of these results are doubtful; see the notes after them.", "definitions": "The electron barrier is the sheet's conduction edge less the Fermi level, and the hole barrier the Fermi level less its valence edge. The spacing is between the two facing planes of atoms. The work of separation parts the two without letting either relax.", "free_sheet": {"structure": "2H", "lattice_A": [3.539, 3.539], "ionisation_energy_eV": 5.079, "electron_affinity_eV": 3.703}, "values": {"electron_barrier_eV": 0.814, "hole_barrier_eV": 0.562, "work_function_of_slab_underside_eV": 5.813, "vacuum_level_change_on_adding_sheet_eV": -1.393, "rigid_work_of_separation_J_per_m2": 1.692, "spacing_between_outer_planes_A": 2.381}, "cells": [{"contact_thickness": "5 planes", "contact_strains": [0.0279, -0.0331], "area_A2": 130.14, "weight": 0.5, "values": {"electron_barrier_eV": 0.814, "hole_barrier_eV": 0.562, "work_function_of_slab_underside_eV": 5.808, "vacuum_level_change_on_adding_sheet_eV": -1.387, "rigid_work_of_separation_J_per_m2": 1.683, "spacing_between_outer_planes_A": 2.384}, "largest_force_eV_per_A": 0.034, "structure_from_learned_potential": {"cell_A": [[-0.0, 6.129, 0.0], [-21.233, 0.0, 0.0], [0.0, 0.0, 28.058]], "symbols": ["Mo", "Te", "Te", "Mo", "Te", "Te", "Mo", "Te", "Te", "Mo", "Te", "Te", "Mo", "Te", "Te", "Mo", "Te", "Te", "Mo", "Te", "Te", "Mo", "Te", "Te", "Mo", "Te", "Te", "Mo", "Te", "Te", "Mo", "Te", "Te", "Mo", "Te", "Te", "Pt", "Pt", "Pt", "Pt", "Pt", "Pt", "Pt", "Pt", "Pt", "Pt", "Pt", "Pt", "Pt", "Pt", "Pt", "Pt", "Pt", "Pt", "Pt", "Pt", "Pt", "Pt", "Pt", "Pt", "Pt", "Pt", "Pt", "Pt", "Pt", "Pt", "Pt", "Pt", "Pt", "Pt", "Pt", "Pt", "Pt", "Pt", "Pt", "Pt", "Pt", "Pt", "Pt", "Pt", "Pt", "Pt", "Pt", "Pt", "Pt", "Pt", "Pt", "Pt", "Pt", "Pt", "Pt", "Pt", "Pt", "Pt", "Pt", "Pt", "Pt", "Pt", "Pt", "Pt", "Pt", "Pt", "Pt", "Pt", "Pt", "Pt", "Pt", "Pt", "Pt", "Pt", "Pt", "Pt", "Pt", "Pt", "Pt", "Pt", "Pt", "Pt", "Pt", "Pt", "Pt"], "positions_A": [[-29.333, 5.083, 19.059], [-29.337, 7.1, 20.86], [-29.322, 7.124, 17.14], [-31.077, 8.14, 19.074], [-31.059, 10.163, 20.87], [-31.146, 10.194, 17.24], [-25.797, 5.086, 19.141], [-25.817, 7.132, 20.918], [-25.773, 7.11, 17.348], [-27.577, 8.126, 19.092], [-27.596, 10.18, 20.875], [-27.538, 10.145, 17.274], [-22.246, 5.104, 19.217], [-22.302, 7.115, 21.024], [-22.184, 7.146, 17.321], [-23.995, 8.133, 19.168], [-24.056, 10.182, 20.952], [-23.974, 10.221, 17.39], [-18.724, 5.04, 19.277], [-18.727, 7.099, 21.058], [-18.728, 7.085, 17.519], [-20.516, 8.116, 19.251], [-20.527, 10.167, 21.047], [-20.464, 10.16, 17.472], [-15.23, 5.064, 19.218], [-15.171, 7.074, 21.036], [-15.231, 7.082, 17.327], [-16.938, 8.103, 19.254], [-16.941, 10.144, 21.052], [-16.989, 10.153, 17.442], [-11.633, 5.047, 19.132], [-11.591, 7.104, 20.907], [-11.698, 7.092, 17.372], [-13.463, 8.072, 19.18], [-13.393, 10.151, 20.952], [-13.482, 10.128, 17.431], [-2.494, 5.037, 14.942], [-1.256, 2.519, 14.953], [-0.009, 0.0, 14.947], [-4.999, 3.976, 14.921], [-3.735, 1.457, 14.917], [-8.742, 5.406, 14.951], [-7.504, 2.879, 14.964], [-6.243, 0.355, 14.949], [-11.246, 4.318, 14.895], [-9.99, 1.802, 14.931], [-14.985, 5.777, 14.929], [-13.75, 3.264, 14.947], [-12.498, 0.714, 14.924], [-17.473, 4.68, 14.948], [-16.227, 2.169, 14.951], [-19.998, 3.622, 14.952], [-18.732, 1.082, 14.96], [-1.874, 0.721, 12.936], [-0.624, 4.327, 12.936], [-20.608, 1.803, 12.936], [-4.371, 5.769, 12.936], [-3.122, 3.245, 12.936], [-8.118, 1.082, 12.936], [-6.869, 4.687, 12.936], [-5.62, 2.163, 12.936], [-10.616, 0.0, 12.936], [-9.367, 3.606, 12.936], [-14.363, 1.442, 12.936], [-13.114, 5.048, 12.936], [-11.865, 2.524, 12.936], [-16.861, 0.361, 12.936], [-15.612, 3.966, 12.936], [-19.359, 5.408, 12.936], [-18.11, 2.884, 12.936], [-1.249, 2.524, 10.934], [0.0, 0.0, 10.934], [-19.984, 3.606, 10.934], [-3.747, 1.442, 10.934], [-2.498, 5.048, 10.934], [-7.494, 2.884, 10.934], [-6.245, 0.361, 10.934], [-4.996, 3.966, 10.934], [-9.992, 1.803, 10.934], [-8.743, 5.408, 10.934], [-13.739, 3.245, 10.934], [-12.49, 0.721, 10.934], [-11.241, 4.327, 10.934], [-16.237, 2.163, 10.934], [-14.988, 5.769, 10.934], [-18.735, 1.082, 10.934], [-17.486, 4.687, 10.934], [-0.624, 4.327, 8.938], [-20.608, 1.803, 8.938], [-19.359, 5.408, 8.938], [-3.122, 3.245, 8.938], [-1.874, 0.721, 8.938], [-6.869, 4.687, 8.938], [-5.62, 2.163, 8.938], [-4.371, 5.769, 8.938], [-9.367, 3.606, 8.938], [-8.118, 1.082, 8.938], [-13.114, 5.048, 8.938], [-11.865, 2.524, 8.938], [-10.616, 0.0, 8.938], [-15.612, 3.966, 8.938], [-14.363, 1.442, 8.938], [-18.11, 2.884, 8.938], [-16.861, 0.361, 8.938], [0.0, 0.0, 7.0], [-19.984, 3.606, 7.0], [-18.735, 1.082, 7.0], [-2.498, 5.048, 7.0], [-1.249, 2.524, 7.0], [-6.245, 0.361, 7.0], [-4.996, 3.966, 7.0], [-3.747, 1.442, 7.0], [-8.743, 5.408, 7.0], [-7.494, 2.884, 7.0], [-12.49, 0.721, 7.0], [-11.241, 4.327, 7.0], [-9.992, 1.803, 7.0], [-14.988, 5.769, 7.0], [-13.739, 3.245, 7.0], [-17.486, 4.687, 7.0], [-16.237, 2.163, 7.0]]}, "structure_after_dft": {"cell_A": [[-0.0, 6.129, 0.0], [-21.233, 0.0, 0.0], [0.0, 0.0, 28.058]], "symbols": ["Mo", "Te", "Te", "Mo", "Te", "Te", "Mo", "Te", "Te", "Mo", "Te", "Te", "Mo", "Te", "Te", "Mo", "Te", "Te", "Mo", "Te", "Te", "Mo", "Te", "Te", "Mo", "Te", "Te", "Mo", "Te", "Te", "Mo", "Te", "Te", "Mo", "Te", "Te", "Pt", "Pt", "Pt", "Pt", "Pt", "Pt", "Pt", "Pt", "Pt", "Pt", "Pt", "Pt", "Pt", "Pt", "Pt", "Pt", "Pt", "Pt", "Pt", "Pt", "Pt", "Pt", "Pt", "Pt", "Pt", "Pt", "Pt", "Pt", "Pt", "Pt", "Pt", "Pt", "Pt", "Pt", "Pt", "Pt", "Pt", "Pt", "Pt", "Pt", "Pt", "Pt", "Pt", "Pt", "Pt", "Pt", "Pt", "Pt", "Pt", "Pt", "Pt", "Pt", "Pt", "Pt", "Pt", "Pt", "Pt", "Pt", "Pt", "Pt", "Pt", "Pt", "Pt", "Pt", "Pt", "Pt", "Pt", "Pt", "Pt", "Pt", "Pt", "Pt", "Pt", "Pt", "Pt", "Pt", "Pt", "Pt", "Pt", "Pt", "Pt", "Pt", "Pt", "Pt", "Pt"], "positions_A": [[-29.333, 5.097, 18.97], [-29.346, 7.114, 20.778], [-29.289, 7.14, 17.073], [-31.083, 8.15, 18.969], [-31.074, 10.168, 20.785], [-31.156, 10.216, 17.18], [-25.773, 5.098, 19.072], [-25.817, 7.149, 20.849], [-25.737, 7.144, 17.306], [-27.569, 8.14, 19.018], [-27.594, 10.195, 20.797], [-27.504, 10.167, 17.219], [-22.244, 5.129, 19.162], [-22.307, 7.133, 20.987], [-22.185, 7.158, 17.273], [-23.972, 8.162, 19.112], [-24.054, 10.207, 20.904], [-23.947, 10.245, 17.331], [-18.735, 5.027, 19.226], [-18.747, 7.107, 20.986], [-18.749, 7.096, 17.483], [-20.546, 8.136, 19.2], [-20.539, 10.183, 20.999], [-20.469, 10.172, 17.422], [-15.269, 5.059, 19.16], [-15.195, 7.066, 20.988], [-15.279, 7.066, 17.281], [-16.946, 8.116, 19.201], [-16.961, 10.146, 21.011], [-17.021, 10.152, 17.39], [-11.658, 5.026, 19.048], [-11.604, 7.098, 20.81], [-11.733, 7.086, 17.322], [-13.51, 8.048, 19.113], [-13.415, 10.135, 20.873], [-13.524, 10.106, 17.379], [-2.498, 5.052, 14.912], [-1.26, 2.516, 14.942], [-0.001, 0.006, 14.93], [-5.006, 3.982, 14.902], [-3.754, 1.459, 14.895], [-8.748, 5.401, 14.952], [-7.515, 2.894, 14.957], [-6.27, 0.37, 14.925], [-11.238, 4.302, 14.882], [-9.974, 1.788, 14.882], [-14.964, 5.78, 14.918], [-13.732, 3.251, 14.925], [-12.475, 0.703, 14.903], [-17.464, 4.684, 14.922], [-16.211, 2.164, 14.937], [-19.993, 3.615, 14.933], [-18.72, 1.083, 14.948], [-1.874, 0.721, 12.912], [-0.624, 4.327, 12.912], [-20.608, 1.803, 12.912], [-4.371, 5.769, 12.912], [-3.122, 3.245, 12.912], [-8.118, 1.082, 12.912], [-6.869, 4.687, 12.912], [-5.62, 2.163, 12.912], [-10.616, 0.0, 12.912], [-9.367, 3.606, 12.912], [-14.363, 1.442, 12.912], [-13.114, 5.048, 12.912], [-11.865, 2.524, 12.912], [-16.861, 0.361, 12.912], [-15.612, 3.966, 12.912], [-19.359, 5.408, 12.912], [-18.11, 2.884, 12.912], [-1.249, 2.524, 10.946], [0.0, 0.0, 10.946], [-19.984, 3.606, 10.946], [-3.747, 1.442, 10.946], [-2.498, 5.048, 10.946], [-7.494, 2.884, 10.946], [-6.245, 0.361, 10.946], [-4.996, 3.966, 10.946], [-9.992, 1.803, 10.946], [-8.743, 5.408, 10.946], [-13.739, 3.245, 10.946], [-12.49, 0.721, 10.946], [-11.241, 4.327, 10.946], [-16.237, 2.163, 10.946], [-14.988, 5.769, 10.946], [-18.735, 1.082, 10.946], [-17.486, 4.687, 10.946], [-0.624, 4.327, 8.992], [-20.608, 1.803, 8.992], [-19.359, 5.408, 8.992], [-3.122, 3.245, 8.992], [-1.874, 0.721, 8.992], [-6.869, 4.687, 8.992], [-5.62, 2.163, 8.992], [-4.371, 5.769, 8.992], [-9.367, 3.606, 8.992], [-8.118, 1.082, 8.992], [-13.114, 5.048, 8.992], [-11.865, 2.524, 8.992], [-10.616, 0.0, 8.992], [-15.612, 3.966, 8.992], [-14.363, 1.442, 8.992], [-18.11, 2.884, 8.992], [-16.861, 0.361, 8.992], [0.0, 0.0, 7.069], [-19.984, 3.606, 7.069], [-18.735, 1.082, 7.069], [-2.498, 5.048, 7.069], [-1.249, 2.524, 7.069], [-6.245, 0.361, 7.069], [-4.996, 3.966, 7.069], [-3.747, 1.442, 7.069], [-8.743, 5.408, 7.069], [-7.494, 2.884, 7.069], [-12.49, 0.721, 7.069], [-11.241, 4.327, 7.069], [-9.992, 1.803, 7.069], [-14.988, 5.769, 7.069], [-13.739, 3.245, 7.069], [-17.486, 4.687, 7.069], [-16.237, 2.163, 7.069]]}}, {"contact_thickness": "6 planes", "contact_strains": [0.0279, -0.0331], "area_A2": 130.14, "weight": 0.5, "values": {"electron_barrier_eV": 0.815, "hole_barrier_eV": 0.561, "work_function_of_slab_underside_eV": 5.818, "vacuum_level_change_on_adding_sheet_eV": -1.4, "rigid_work_of_separation_J_per_m2": 1.702, "spacing_between_outer_planes_A": 2.378}, "largest_force_eV_per_A": 0.017, "structure_from_learned_potential": {"cell_A": [[-0.0, 6.129, 0.0], [-21.233, 0.0, 0.0], [0.0, 0.0, 30.062]], "symbols": ["Mo", "Te", "Te", "Mo", "Te", "Te", "Mo", "Te", "Te", "Mo", "Te", "Te", "Mo", "Te", "Te", "Mo", "Te", "Te", "Mo", "Te", "Te", "Mo", "Te", "Te", "Mo", "Te", "Te", "Mo", "Te", "Te", "Mo", "Te", "Te", "Mo", "Te", "Te", "Pt", "Pt", "Pt", "Pt", "Pt", "Pt", "Pt", "Pt", "Pt", "Pt", "Pt", "Pt", "Pt", "Pt", "Pt", "Pt", "Pt", "Pt", "Pt", "Pt", "Pt", "Pt", "Pt", "Pt", "Pt", "Pt", "Pt", "Pt", "Pt", "Pt", "Pt", "Pt", "Pt", "Pt", "Pt", "Pt", "Pt", "Pt", "Pt", "Pt", "Pt", "Pt", "Pt", "Pt", "Pt", "Pt", "Pt", "Pt", "Pt", "Pt", "Pt", "Pt", "Pt", "Pt", "Pt", "Pt", "Pt", "Pt", "Pt", "Pt", "Pt", "Pt", "Pt", "Pt", "Pt", "Pt", "Pt", "Pt", "Pt", "Pt", "Pt", "Pt", "Pt", "Pt", "Pt", "Pt", "Pt", "Pt", "Pt", "Pt", "Pt", "Pt", "Pt", "Pt", "Pt", "Pt", "Pt", "Pt", "Pt", "Pt", "Pt", "Pt", "Pt", "Pt", "Pt", "Pt", "Pt", "Pt", "Pt", "Pt", "Pt", "Pt"], "positions_A": [[-26.109, 4.198, 21.082], [-26.092, 6.223, 22.878], [-26.18, 6.252, 19.255], [-27.904, 7.234, 21.14], [-27.859, 9.293, 22.913], [-27.964, 9.28, 19.383], [-22.61, 4.182, 21.095], [-22.628, 6.236, 22.879], [-22.57, 6.203, 19.275], [-24.365, 7.272, 21.066], [-24.368, 9.287, 22.868], [-24.358, 9.311, 19.146], [-19.03, 4.192, 21.17], [-19.089, 6.244, 22.953], [-19.009, 6.282, 19.398], [-20.832, 7.276, 21.144], [-20.85, 9.32, 22.921], [-20.808, 9.296, 19.348], [-15.549, 4.182, 21.254], [-15.561, 6.23, 23.052], [-15.496, 6.226, 19.47], [-17.276, 7.296, 21.22], [-17.335, 9.308, 23.026], [-17.215, 9.338, 19.322], [-11.97, 4.165, 21.26], [-11.975, 6.209, 23.058], [-12.022, 6.218, 19.457], [-13.76, 7.234, 21.282], [-13.762, 9.293, 23.062], [-13.759, 9.278, 19.525], [-8.498, 4.136, 21.187], [-8.427, 6.211, 22.962], [-8.515, 6.191, 19.432], [-10.259, 7.257, 21.227], [-10.204, 9.267, 23.043], [-10.263, 9.275, 19.331], [-2.509, 5.043, 16.965], [-1.248, 2.518, 16.953], [-0.004, 0.01, 16.927], [-4.995, 3.964, 16.934], [-3.746, 1.441, 16.954], [-8.753, 5.425, 16.949], [-7.502, 2.876, 16.929], [-6.249, 0.351, 16.902], [-11.233, 4.332, 16.951], [-9.988, 1.811, 16.936], [-15.001, 5.783, 16.954], [-13.739, 3.246, 16.964], [-12.477, 0.714, 16.954], [-17.492, 4.683, 16.954], [-16.247, 2.162, 16.954], [-19.973, 3.622, 16.92], [-18.732, 1.071, 16.947], [-1.874, 0.721, 14.943], [-0.624, 4.327, 14.943], [-20.608, 1.803, 14.943], [-4.371, 5.769, 14.943], [-3.122, 3.245, 14.943], [-8.118, 1.082, 14.943], [-6.869, 4.687, 14.943], [-5.62, 2.163, 14.943], [-10.616, 0.0, 14.943], [-9.367, 3.606, 14.943], [-14.363, 1.442, 14.943], [-13.114, 5.048, 14.943], [-11.865, 2.524, 14.943], [-16.861, 0.361, 14.943], [-15.612, 3.966, 14.943], [-19.359, 5.408, 14.943], [-18.11, 2.884, 14.943], [-1.249, 2.524, 12.936], [0.0, 0.0, 12.936], [-19.984, 3.606, 12.936], [-3.747, 1.442, 12.936], [-2.498, 5.048, 12.936], [-7.494, 2.884, 12.936], [-6.245, 0.361, 12.936], [-4.996, 3.966, 12.936], [-9.992, 1.803, 12.936], [-8.743, 5.408, 12.936], [-13.739, 3.245, 12.936], [-12.49, 0.721, 12.936], [-11.241, 4.327, 12.936], [-16.237, 2.163, 12.936], [-14.988, 5.769, 12.936], [-18.735, 1.082, 12.936], [-17.486, 4.687, 12.936], [-0.624, 4.327, 10.934], [-20.608, 1.803, 10.934], [-19.359, 5.408, 10.934], [-3.122, 3.245, 10.934], [-1.874, 0.721, 10.934], [-6.869, 4.687, 10.934], [-5.62, 2.163, 10.934], [-4.371, 5.769, 10.934], [-9.367, 3.606, 10.934], [-8.118, 1.082, 10.934], [-13.114, 5.048, 10.934], [-11.865, 2.524, 10.934], [-10.616, 0.0, 10.934], [-15.612, 3.966, 10.934], [-14.363, 1.442, 10.934], [-18.11, 2.884, 10.934], [-16.861, 0.361, 10.934], [0.0, 0.0, 8.938], [-19.984, 3.606, 8.938], [-18.735, 1.082, 8.938], [-2.498, 5.048, 8.938], [-1.249, 2.524, 8.938], [-6.245, 0.361, 8.938], [-4.996, 3.966, 8.938], [-3.747, 1.442, 8.938], [-8.743, 5.408, 8.938], [-7.494, 2.884, 8.938], [-12.49, 0.721, 8.938], [-11.241, 4.327, 8.938], [-9.992, 1.803, 8.938], [-14.988, 5.769, 8.938], [-13.739, 3.245, 8.938], [-17.486, 4.687, 8.938], [-16.237, 2.163, 8.938], [-20.608, 1.803, 7.0], [-19.359, 5.408, 7.0], [-18.11, 2.884, 7.0], [-1.874, 0.721, 7.0], [-0.624, 4.327, 7.0], [-5.62, 2.163, 7.0], [-4.371, 5.769, 7.0], [-3.122, 3.245, 7.0], [-8.118, 1.082, 7.0], [-6.869, 4.687, 7.0], [-11.865, 2.524, 7.0], [-10.616, 0.0, 7.0], [-9.367, 3.606, 7.0], [-14.363, 1.442, 7.0], [-13.114, 5.048, 7.0], [-16.861, 0.361, 7.0], [-15.612, 3.966, 7.0]]}, "structure_after_dft": {"cell_A": [[-0.0, 6.129, 0.0], [-21.233, 0.0, 0.0], [0.0, 0.0, 30.062]], "symbols": ["Mo", "Te", "Te", "Mo", "Te", "Te", "Mo", "Te", "Te", "Mo", "Te", "Te", "Mo", "Te", "Te", "Mo", "Te", "Te", "Mo", "Te", "Te", "Mo", "Te", "Te", "Mo", "Te", "Te", "Mo", "Te", "Te", "Mo", "Te", "Te", "Mo", "Te", "Te", "Pt", "Pt", "Pt", "Pt", "Pt", "Pt", "Pt", "Pt", "Pt", "Pt", "Pt", "Pt", "Pt", "Pt", "Pt", "Pt", "Pt", "Pt", "Pt", "Pt", "Pt", "Pt", "Pt", "Pt", "Pt", "Pt", "Pt", "Pt", "Pt", "Pt", "Pt", "Pt", "Pt", "Pt", "Pt", "Pt", "Pt", "Pt", "Pt", "Pt", "Pt", "Pt", "Pt", "Pt", "Pt", "Pt", "Pt", "Pt", "Pt", "Pt", "Pt", "Pt", "Pt", "Pt", "Pt", "Pt", "Pt", "Pt", "Pt", "Pt", "Pt", "Pt", "Pt", "Pt", "Pt", "Pt", "Pt", "Pt", "Pt", "Pt", "Pt", "Pt", "Pt", "Pt", "Pt", "Pt", "Pt", "Pt", "Pt", "Pt", "Pt", "Pt", "Pt", "Pt", "Pt", "Pt", "Pt", "Pt", "Pt", "Pt", "Pt", "Pt", "Pt", "Pt", "Pt", "Pt", "Pt", "Pt", "Pt", "Pt", "Pt", "Pt"], "positions_A": [[-26.11, 4.222, 20.951], [-26.101, 6.238, 22.769], [-26.188, 6.289, 19.168], [-27.926, 7.221, 21.037], [-27.864, 9.297, 22.794], [-28.002, 9.282, 19.316], [-22.598, 4.211, 21.004], [-22.627, 6.26, 22.788], [-22.532, 6.233, 19.198], [-24.357, 7.294, 20.954], [-24.376, 9.312, 22.76], [-24.32, 9.342, 19.052], [-19.004, 4.225, 21.101], [-19.086, 6.272, 22.892], [-18.982, 6.309, 19.328], [-20.81, 7.293, 21.063], [-20.85, 9.345, 22.837], [-20.771, 9.334, 19.293], [-15.578, 4.206, 21.192], [-15.572, 6.247, 22.996], [-15.5, 6.236, 19.406], [-17.269, 7.322, 21.153], [-17.339, 9.327, 22.977], [-17.215, 9.349, 19.263], [-11.974, 4.182, 21.193], [-11.992, 6.215, 23.0], [-12.054, 6.223, 19.393], [-13.774, 7.222, 21.22], [-13.779, 9.305, 22.976], [-13.78, 9.29, 19.477], [-8.543, 4.123, 21.106], [-8.444, 6.206, 22.868], [-8.558, 6.174, 19.364], [-10.295, 7.26, 21.153], [-10.224, 9.266, 22.981], [-10.309, 9.264, 19.271], [-2.517, 5.053, 16.956], [-1.27, 2.528, 16.92], [-0.008, 0.018, 16.897], [-4.986, 3.952, 16.877], [-3.755, 1.437, 16.954], [-8.743, 5.413, 16.918], [-7.481, 2.857, 16.897], [-6.247, 0.329, 16.877], [-11.22, 4.328, 16.929], [-9.973, 1.817, 16.916], [-14.998, 5.782, 16.924], [-13.728, 3.246, 16.94], [-12.466, 0.716, 16.92], [-17.495, 4.682, 16.934], [-16.239, 2.17, 16.928], [-19.988, 3.627, 16.887], [-18.731, 1.087, 16.91], [-1.874, 0.721, 14.907], [-0.624, 4.327, 14.907], [-20.608, 1.803, 14.907], [-4.371, 5.769, 14.907], [-3.122, 3.245, 14.907], [-8.118, 1.082, 14.907], [-6.869, 4.687, 14.907], [-5.62, 2.163, 14.907], [-10.616, 0.0, 14.907], [-9.367, 3.606, 14.907], [-14.363, 1.442, 14.907], [-13.114, 5.048, 14.907], [-11.865, 2.524, 14.907], [-16.861, 0.361, 14.907], [-15.612, 3.966, 14.907], [-19.359, 5.408, 14.907], [-18.11, 2.884, 14.907], [-1.249, 2.524, 12.933], [0.0, 0.0, 12.933], [-19.984, 3.606, 12.933], [-3.747, 1.442, 12.933], [-2.498, 5.048, 12.933], [-7.494, 2.884, 12.933], [-6.245, 0.361, 12.933], [-4.996, 3.966, 12.933], [-9.992, 1.803, 12.933], [-8.743, 5.408, 12.933], [-13.739, 3.245, 12.933], [-12.49, 0.721, 12.933], [-11.241, 4.327, 12.933], [-16.237, 2.163, 12.933], [-14.988, 5.769, 12.933], [-18.735, 1.082, 12.933], [-17.486, 4.687, 12.933], [-0.624, 4.327, 10.969], [-20.608, 1.803, 10.969], [-19.359, 5.408, 10.969], [-3.122, 3.245, 10.969], [-1.874, 0.721, 10.969], [-6.869, 4.687, 10.969], [-5.62, 2.163, 10.969], [-4.371, 5.769, 10.969], [-9.367, 3.606, 10.969], [-8.118, 1.082, 10.969], [-13.114, 5.048, 10.969], [-11.865, 2.524, 10.969], [-10.616, 0.0, 10.969], [-15.612, 3.966, 10.969], [-14.363, 1.442, 10.969], [-18.11, 2.884, 10.969], [-16.861, 0.361, 10.969], [0.0, 0.0, 9.012], [-19.984, 3.606, 9.012], [-18.735, 1.082, 9.012], [-2.498, 5.048, 9.012], [-1.249, 2.524, 9.012], [-6.245, 0.361, 9.012], [-4.996, 3.966, 9.012], [-3.747, 1.442, 9.012], [-8.743, 5.408, 9.012], [-7.494, 2.884, 9.012], [-12.49, 0.721, 9.012], [-11.241, 4.327, 9.012], [-9.992, 1.803, 9.012], [-14.988, 5.769, 9.012], [-13.739, 3.245, 9.012], [-17.486, 4.687, 9.012], [-16.237, 2.163, 9.012], [-20.608, 1.803, 7.086], [-19.359, 5.408, 7.086], [-18.11, 2.884, 7.086], [-1.874, 0.721, 7.086], [-0.624, 4.327, 7.086], [-5.62, 2.163, 7.086], [-4.371, 5.769, 7.086], [-3.122, 3.245, 7.086], [-8.118, 1.082, 7.086], [-6.869, 4.687, 7.086], [-11.865, 2.524, 7.086], [-10.616, 0.0, 7.086], [-9.367, 3.606, 7.086], [-14.363, 1.442, 7.086], [-13.114, 5.048, 7.086], [-16.861, 0.361, 7.086], [-15.612, 3.966, 7.086]]}}], "notes_on_the_results": {"notes": ["the sheet is chemically bound, by over 1 J/m², so mixed states may lie in its gap, and the barriers only say where the free sheet's edges would lie"]}, "run_times": ["starting structure from the learned potential PET-MAD, 2 runs (121 to 138 atoms): 68 to 82 s each on 16 vCPUs (AMD EPYC).", "r²SCAN+rVV10 relaxation in our DFT code, 2 runs (121 to 138 atoms): 707 to 1,162 s each on 60 vCPUs (AMD EPYC).", "r²SCAN+rVV10 single point in our DFT code, 2 runs (121 to 138 atoms): 348 to 398 s each on 60 vCPUs (AMD EPYC).", "r²SCAN+rVV10 single points on the whole and its two parts in our DFT code, 2 runs (121 to 138 atoms): 448 to 552 s each on 60 vCPUs (AMD EPYC)."]}